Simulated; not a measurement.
{"formula": "Sr2Pt4Zn3Al", "space_group": "P-4m2", "property": "relaxed structure and formation energy", "method": {"name": "r²SCAN", "program": "our DFT code", "known_error": "On alloys and other crystals with few anions or none in our tests, it missed measured formation enthalpies by 0.05 eV per atom and volumes by 1.5% on average. Its competing phases and elements may have used any of our builds. Put on one zero, their energies agreed within 0.13 meV per atom in nine of ten, but about one magnetic run in fifty ended in another state."}, "notes": ["A learned potential took the relaxation's first steps, and DFT finished it. No distortion of lower symmetry was looked for, except any that an order of spins or orbitals brings, so the crystal may be unstable against one.", "The values with spin–orbit coupling rest on a further run, with no atom moved. All the others leave it out. In our tests on six compounds, our DFT code and VASP differed by 0.01 eV per atom on average in the coupling's effect on the formation energy.", "The hull is built from a list of measured and predicted phases of these elements, in the same method. Most of those were relaxed by a learned potential and then loosely by DFT, which in a few left the potential's cell as it was.", "In our tests the cohesive energies of 22 transition metals missed by 0.4 eV per atom on average, and a compound carries its elements' errors in proportion.", "The states at the Fermi level are averaged over about 0.1 eV.", "A label such as Pt1 counts that element's sites, in the structure's order.", "The formation energy is relative to fcc Sr (ferromagnetic in r²SCAN, unlike the real metal; the moments lower that metal by about 8 meV per Sr atom), fcc Pt, hcp Zn and fcc Al.", "Our list of phases has no other structure of this formula, so none was compared."], "structure": {"cell": {"a": 4.291, "c": 10.548}, "sites": [["Sr", "2g", 0, 0.5, 0.2397], ["Pt", "1a", 0, 0, 0], ["Pt", "1b", 0.5, 0.5, 0], ["Pt", "2g", 0, 0.5, 0.6278], ["Zn", "1c", 0.5, 0.5, 0.5], ["Zn", "2g", 0, 0.5, 0.8697], ["Al", "1d", 0, 0, 0.5]], "relaxed_in": "r²SCAN", "before_relaxation": {"source": "a calculated one from the Alexandria database", "space_group": "P-4m2", "cell": {"a": 4.338, "c": 10.625}, "sites": [["Sr", "2g", 0, 0.5, 0.2405], ["Pt", "1a", 0, 0, 0], ["Pt", "1b", 0.5, 0.5, 0], ["Pt", "2g", 0, 0.5, 0.6268], ["Zn", "1c", 0.5, 0.5, 0.5], ["Zn", "2g", 0, 0.5, 0.8682], ["Al", "1d", 0, 0, 0.5]]}}, "values": {"formation_energy_eV_per_atom": -0.829, "energy_above_hull_meV_per_atom": 17, "cohesive_energy_eV_per_atom": 4.26, "band_gap_eV": 0.0, "states_at_fermi_level_per_eV_per_atom": 0.35, "unenhanced_sommerfeld_coefficient_mJ_per_K2_per_mol_of_atoms": 0.83, "density_g_per_cm3": 10.08, "volume_Å3_per_atom": 19.42, "magnetic_order": "none", "formation_energy_with_spin_orbit_eV_per_atom": -0.799, "band_gap_with_spin_orbit_eV": 0.0, "states_at_fermi_level_with_spin_orbit_per_eV_per_atom": 0.36, "dimensions_of_bonding": 3, "is_polar": false, "nearest_neighbours_Å": {"Pt–Al": 2.53, "Pt–Zn": 2.53, "Sr–Zn": 3.25}, "neighbours": {"Sr": "6 Zn (4 at 3.25 and 2 at 3.48 Å), 8 Pt (4 at 3.32 and 4 at 3.34 Å) and 2 Al at 3.48 Å", "Pt1 and Pt2": "4 Zn at 2.55 Å, 4 Pt at 3.03 Å and 4 Sr at 3.32 Å [distorted cuboctahedron]", "Pt3": "3 Zn (2 at 2.53 and 1 at 2.55 Å), 2 Al at 2.53 Å and 4 Sr at 3.34 Å", "Zn1": "4 Pt at 2.53 Å, 4 Al at 3.03 Å and 4 Sr at 3.48 Å [distorted cuboctahedron]", "Zn2": "5 Pt at 2.55 Å and 4 Sr at 3.25 Å", "Al": "4 Pt at 2.53 Å, 4 Zn at 3.03 Å and 4 Sr at 3.48 Å [distorted cuboctahedron]"}, "lowest_mixture_of_other_formulas": [{"formula": "SrPt2Zn3", "space_group": "P6/mmm", "share_of_atoms": 0.4, "formation_energy_eV_per_atom": -0.689, "structure_is_by_analogy": true}, {"formula": "SrPt3Al2", "space_group": "P6/mmm", "share_of_atoms": 0.3, "formation_energy_eV_per_atom": -1.106}, {"formula": "SrPtZn", "space_group": "P6_3/mmc", "share_of_atoms": 0.2, "formation_energy_eV_per_atom": -0.778, "structure_is_from": "Alexandria"}, {"formula": "SrPt3Zn2", "space_group": "P6/mmm", "share_of_atoms": 0.1, "formation_energy_eV_per_atom": -0.828, "structure_is_from": "Alexandria"}], "energy_above_that_mixture_meV_per_atom": 17}, "notes_on_the_results": {"notes": ["No lower state came from starting with parallel spins."]}, "run_times": {"relaxation_and_ground_state": ["The learned potential PET-MAD, first guess at the structure, which DFT may not use (10 atoms): 18 s on 4 vCPUs (AMD EPYC).", "Our DFT code, r²SCAN single point, 5 runs (10 atoms): from 15 s (64 k-points, spin-polarised) to 31 s (432 k-points) on 4 vCPUs, summing to 1.9 min.", "Our DFT code, r²SCAN relaxation (10 atoms, 196 k-points, 5 steps): 29 s on 4 vCPUs (AMD EPYC).", "Our DFT code, r²SCAN single point with band energies (10 atoms, 256 k-points, bands at 115 k-points): 16 s on 16 vCPUs (AMD EPYC).", "Our DFT code, r²SCAN single point with density of states (10 atoms, 147 k-points, 1,176-point k-mesh for the density of states): 15 s on 16 vCPUs (AMD EPYC).", "Our DFT code, r²SCAN+SOC single point with density of states (10 atoms, 147 k-points, 1,176-point k-mesh for the density of states): 39 s on 16 vCPUs (AMD EPYC).", "Together these used 29 vCPU-minutes."]}}